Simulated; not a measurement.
{"formula": "Zr2RhZn", "space_group": "Amm2", "property": "orbital make-up of the electronic states", "method": {"name": "r²SCAN, with Löwdin's projections of the states", "program": "our DFT code", "known_error": "In our tests on 61 crystals, our DFT code and VASP agreed within 0.05 eV on a centre and 1 point on a share nine times in ten, but another choice of orbitals often changes a share by 10 to 60% of itself, and typically moves a centre by 0.1 eV, or by 0.3 for an early metal's d and 0.7 for a metal's p."}, "notes": ["Our DFT code projects the states on free atoms' orbitals, made orthogonal by Löwdin's method, and our own script averages over energy, so counts and shares are approximate.", "A shell's centre is the mean energy of the middle 80% of its filled states, over all its element's atoms, and its marks are the means around their 10% and 90% points. Its count includes its share of the bonds, so a formally empty shell has one too.", "In our tests against measurement (in arXiv:1505.05245 and arXiv:2007.11150), r²SCAN put the d states of Zn and Cd 1.6 to 3.2 eV too high.", "Energies are from the Fermi level, and states are counted down to −12 eV, or −17 for Zr 4d and Zn 3d. A shell may have gaps between its marks, so its centre is a mean and needn't be a level. Weight in a distant band can pull a mark far out, and the centre too.", "Densities of states are of both spins, and are converged to about 5%, except beside narrow peaks and in dips. Those at the Fermi level are averaged over about 0.1 eV, so beside a steep edge they take in its tail.", "The rest of the states lies in shells that aren't named, such as most elements' outer s, or in no orbital, as between the atoms. Most metals' empty p shells aren't projected on, so their neighbours' counts and shares take in part of that weight."], "structure": {"cell": {"a": 4.199, "b": 3.411, "c": 10.336}, "sites": [["Zr", "2a", 0, 0, 0], ["Zr", "2b", 0.5, 0, 0.2904], ["Rh", "2a", 0, 0, 0.7347], ["Zn", "2b", 0.5, 0, 0.5682]], "relaxed_in": "r²SCAN", "starting_structure": "a calculated one from the Alexandria database"}, "values": {"filled_shells": {"Zr 4d": {"electrons_per_atom": 3.1, "centre_eV": -1.96, "lower_mark_eV": -4.5, "upper_mark_eV": -0.2}, "Rh 4d": {"electrons_per_atom": 8.3, "centre_eV": -2.99, "lower_mark_eV": -4.0, "upper_mark_eV": -1.7}, "Zn 3d": {"electrons_per_atom": 9.9, "centre_eV": -7.34, "lower_mark_eV": -7.4, "upper_mark_eV": -7.2}}, "states_at_the_fermi_level_per_eV_per_atom": 0.7, "mean_states_per_eV_per_atom_in_ranges_from_the_fermi_level": {"−1.5 to 0 eV": 0.8, "−0.3 to 0 eV": 1.05, "0 to 0.3 eV": 0.62, "0 to 1.5 eV": 0.82}, "shares_at_the_fermi_level_percent": {"Zr 4d": 70, "Rh 4d": 10, "Zn 3d": 1, "the rest": 20}, "states_at_the_fermi_level_per_eV_per_atom_of_its_element": {"Zr 4d": 0.98, "Rh 4d": 0.27, "Zn 3d": 0.021}}, "ground_state": {"method": "r²SCAN", "program": "our DFT code", "energy_above_hull_meV_per_atom": 48, "magnetic_order": "none"}, "notes_on_the_results": {"notes": ["Within 1.5 eV of the Fermi level the density of states, per eV and atom and averaged over about 0.1 eV, is highest (1.16) at −0.20 eV. Within 1.5 eV of the Fermi level it is lowest (0.43) at the lower end of that range."]}, "run_times": {"this_property": ["Our DFT code, r²SCAN single point with density of states (4 atoms, 1,089 k-points, 6,400-point k-mesh for the density of states): 40 s on 16 vCPUs (Intel Xeon)."]}}